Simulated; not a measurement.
{"formula": "SiC", "space_group": "R3m", "property": "quasiparticle band gap", "method": {"name": "G₀W₀ from r²SCAN, without phonons or spin–orbit coupling", "program": "dft", "known_error": "In our tests on 44 semiconductors without heavy atoms, none an oxide, G₀W₀ from r²SCAN missed the measured band gap by 0.15 eV on average, and was more often too wide."}, "notes": ["Excitons absorb light below this gap: by some tens of meV in a covalent semiconductor, by up to several tenths of an eV in an oxide, and by 1 to 4 eV where molecular ions or separate groups, such as NO₂⁻ or VO₄³⁻, hold them.", "The DFT code gives the quasiparticle levels, and our own scripts extrapolate them in plane waves and k-points and interpolate them onto a denser mesh of k-points.", "Coordinates of k are in the reciprocal axes of the conventional cell."], "caution": "Some of these results are doubtful; see the notes after them.", "values": {"band_gap_eV": 3.31, "gap_type": "indirect", "valence_top_at": "Γ", "conduction_bottom_at": "zone-boundary point k = (0, 0.5, 1)", "least_direct_gap_eV": 4.54, "least_direct_gap_at": "zone-boundary point k = (0.5, 0, 0.5)", "numerical_error_eV": 0.07, "quasiparticle_weight_at_valence_top": 0.8, "quasiparticle_weight_at_conduction_bottom": 0.83, "gap_between_the_same_states_in_r²SCAN_eV": 2.41, "gap_between_the_same_states_with_bare_exchange_eV": 8.9}, "measured": ["Measured on SiC (α, P63mc): band gap 3.03 eV (0 K, indirect).", "Measured on SiC (phase not stated): band gap 3.0 eV (indirect).", "Measured on SiC (phase not stated): band gap 3.3 eV.", "Measured on SiC (cubic, F-43m): smallest direct gap 6.0 eV (300 K).", "Measured on SiC (3C, F-43m): smallest direct gap 6.0 eV (298 K)."], "structure": {"cell": {"a": 3.078, "c": 128.457}, "sites": [["Si", "3a", 0, 0, 0], ["Si", "3a", 0, 0, 0.0392], ["Si", "3a", 0, 0, 0.0784], ["Si", "3a", 0, 0, 0.1177], ["Si", "3a", 0, 0, 0.1569], ["Si", "3a", 0, 0, 0.1961], ["Si", "3a", 0, 0, 0.2353], ["Si", "3a", 0, 0, 0.2745], ["Si", "3a", 0, 0, 0.3138], ["Si", "3a", 0, 0, 0.3922], ["Si", "3a", 0, 0, 0.4706], ["Si", "3a", 0, 0, 0.549], ["Si", "3a", 0, 0, 0.6275], ["Si", "3a", 0, 0, 0.6863], ["Si", "3a", 0, 0, 0.7647], ["Si", "3a", 0, 0, 0.8432], ["Si", "3a", 0, 0, 0.9216], ["C", "3a", 0, 0, 0.0147], ["C", "3a", 0, 0, 0.0539], ["C", "3a", 0, 0, 0.0931], ["C", "3a", 0, 0, 0.1324], ["C", "3a", 0, 0, 0.1716], ["C", "3a", 0, 0, 0.2108], ["C", "3a", 0, 0, 0.25], ["C", "3a", 0, 0, 0.2892], ["C", "3a", 0, 0, 0.3285], ["C", "3a", 0, 0, 0.4069], ["C", "3a", 0, 0, 0.4854], ["C", "3a", 0, 0, 0.5638], ["C", "3a", 0, 0, 0.6422], ["C", "3a", 0, 0, 0.701], ["C", "3a", 0, 0, 0.7795], ["C", "3a", 0, 0, 0.8579], ["C", "3a", 0, 0, 0.9363]], "relaxed_in": "r²SCAN", "starting_structure": "a measured one from the Crystallography Open Database"}, "ground_state": {"method": "r²SCAN", "program": "dft", "energy_above_hull_meV_per_atom": 0, "band_gap_eV": 2.41, "magnetic_order": "none"}, "notes_on_the_results": {"notes": ["Those differ slightly, which adds to the error of any difference between the runs, and can by itself fail a check.", "On 128 k-points, with the screening and the empty bands cut off at 100 eV, G₀W₀'s gap is an unconverged 2.92 eV. Extrapolating the mesh, from 25 and 128 points, changes that by 0.00 eV. Extrapolating the basis, by runs with harder PAW files and cutoffs of up to 260 eV on a coarser mesh, and by a remainder that is fitted to higher cutoffs in small cells, changes it by +0.38 eV. The numerical error is about ±0.07 eV, mostly from the basis."]}, "run_times": {"this_property": ["G₀W₀@r²SCAN quasiparticle energies with their ground state, 2 runs (34 atoms, 866 bands, 100 eV screening cutoff): 38 s (16 k-points) and 71 s (25 k-points) on 16 vCPUs (AMD EPYC).", "G₀W₀@r²SCAN quasiparticle energies with their ground state (34 atoms, 4 k-points, 866 bands, 100 eV screening cutoff): 37 s on 4 vCPUs (AMD EPYC).", "G₀W₀@r²SCAN quasiparticle energies with their ground state (34 atoms, 128 k-points, 866 bands, 100 eV screening cutoff): 11 min on 60 vCPUs (Intel Xeon).", "G₀W₀@r²SCAN quasiparticle energies with their ground state (34 atoms, 4 k-points, 926 bands, 105 eV screening cutoff): 4.2 min on 4 vCPUs (Intel Xeon).", "G₀W₀@r²SCAN quasiparticle energies with their ground state (34 atoms, 4 k-points, 1,759 bands, 165 eV screening cutoff): 4.1 min on 16 vCPUs (AMD EPYC).", "G₀W₀@r²SCAN quasiparticle energies with their ground state (34 atoms, 4 k-points, 3,412 bands, 260 eV screening cutoff): 11 min on 60 vCPUs (Intel Xeon).", "r²SCAN single point with band energies (34 atoms, 64 k-points, bands at 6 k-points): 20 s on 4 vCPUs (Intel Xeon).", "r²SCAN single point with band energies (34 atoms, 64 k-points, bands at 14 k-points): 12 s on 16 vCPUs (AMD EPYC).", "Together these used 23 vCPU-hours."]}}